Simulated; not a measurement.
{"formula": "AgZn3", "space_group": "Pmmn", "property": "orbital make-up of the electronic states", "method": {"name": "r²SCAN, with Löwdin's projections of the states", "program": "our DFT code", "known_error": "In our tests on 61 crystals, our DFT code and VASP agreed within 0.05 eV on a centre and 1 point on a share nine times in ten, but another choice of orbitals often changes a share by 10 to 60% of itself, and typically moves a centre by 0.1 eV, or by 0.3 for an early metal's d and 0.7 for a metal's p."}, "notes": ["Our DFT code projects the states on free atoms' orbitals, made orthogonal by Löwdin's method, and our own script averages over energy, so counts and shares are approximate.", "A shell's centre is the mean energy of the middle 80% of its filled states, over all its element's atoms, and its marks are the means around their 10% and 90% points. Its count includes its share of the bonds, so a formally empty shell has one too.", "In our tests against measurement (in arXiv:1505.05245 and arXiv:2007.11150), r²SCAN put the d states of Zn and Cd 1.6 to 3.2 eV too high.", "Energies are from the Fermi level, and states are counted down to −12 eV, or −17 for Zn 3d. A shell may have gaps between its marks, so its centre is a mean and needn't be a level. Weight in a distant band can pull a mark far out, and the centre too.", "Densities of states are of both spins, and are converged to about 5%, except beside narrow peaks and in dips. Those at the Fermi level are averaged over about 0.1 eV, so beside a steep edge they take in its tail."], "caution": "Some of these results are doubtful; see the notes after them.", "structure": {"origin_choice": 2, "cell": {"a": 4.383, "b": 5.573, "c": 4.842}, "sites": [["Ag", "2a", 0.25, 0.25, 0.1569], ["Zn", "2b", 0.25, 0.75, 0.1801], ["Zn", "4e", 0.25, 0.0018, 0.6617]], "relaxed_in": "r²SCAN", "starting_structure": "a calculated one from the Open Quantum Materials Database"}, "values": {"filled_shells": {"Ag 4d": {"electrons_per_atom": 9.8, "centre_eV": -5.65, "lower_mark_eV": -7.2, "upper_mark_eV": -4.7}, "Zn 3d": {"electrons_per_atom": 10.0, "centre_eV": -7.94, "lower_mark_eV": -8.5, "upper_mark_eV": -7.2}}, "states_at_the_fermi_level_per_eV_per_atom": 0.21, "mean_states_per_eV_per_atom_in_ranges_from_the_fermi_level": {"−1.5 to 0 eV": 0.25, "−0.3 to 0 eV": 0.21, "0 to 0.3 eV": 0.21, "0 to 1.5 eV": 0.19}, "shares_at_the_fermi_level_percent": {"Ag 4d": 4, "Zn 3d": 1, "the rest": 94}, "states_at_the_fermi_level_per_eV_per_atom_of_its_element": {"Ag 4d": 0.036, "Zn 3d": 0.004}}, "ground_state": {"method": "r²SCAN", "program": "our DFT code", "energy_above_hull_meV_per_atom": 1, "magnetic_order": "none"}, "notes_on_the_results": {"notes": ["Within 1.5 eV of the Fermi level the density of states, per eV and atom and averaged over about 0.1 eV, is highest (0.31) at the lower end of that range. Within 1.5 eV of the Fermi level it is lowest (0.15) at +1.15 eV.", "The rest of the states lies in shells that aren't named, such as most elements' outer s, or in no orbital, as between the atoms. At the Fermi level it is so large that the named shells are a poor description. Most metals' empty p shells aren't projected on, so their neighbours' counts and shares take in part of that weight."]}, "run_times": {"this_property": ["Our DFT code, r²SCAN single point with density of states (8 atoms, 448 k-points, 2,520-point k-mesh for the density of states): 13 s on 16 vCPUs (AMD EPYC)."]}}